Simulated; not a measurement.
{"formula": "MgZn2N2", "space_group": "P-3m1", "property": "infrared spectrum", "method": {"name": "r²SCAN, from the harmonic vibrations at Γ and the Born charges", "program": "dft", "known_error": "In our tests of r²SCAN on 200 measured infrared and Raman lines of 41 crystals, half of the frequencies were within 1.6% and nine in ten within 7%, soft ones worst, but no intensity was compared with a measurement."}, "notes": ["By symmetry, the optical modes are 2A1g + 2Eg, seen in Raman spectra alone; and 2A2u + 2Eu, seen in infrared spectra alone.", "The lines are at their harmonic, transverse frequencies. Stability away from Γ wasn't calculated. Intensities are areas, averaged over directions and for a mole of the formula as it's written. A relative one has the largest as 100, and is null where symmetry forbids the line. Brackets give the direction of the field that is absorbed. Only the main shares of the kinetic energy are given. A line with no motion named may still stretch bonds."], "values": {"infrared_active_lines": 4, "strongest_line_cm-1": 419, "its_intensity_km_per_mol": 2829, "total_intensity_km_per_mol": 4802, "highest_polar_longitudinal_frequency_cm-1": 611, "lines": [{"frequency_cm-1": 146, "symmetry": "Eg", "relative_intensity": null, "raman_active": true, "kinetic_energy": "Zn 88%"}, {"frequency_cm-1": 170, "symmetry": "A2u (∥ c)", "relative_intensity": 55, "raman_active": false, "kinetic_energy": "N 84%", "motion": "stretches Zn–N"}, {"frequency_cm-1": 190, "symmetry": "A1g", "relative_intensity": null, "raman_active": true, "kinetic_energy": "Zn 98%"}, {"frequency_cm-1": 200, "symmetry": "Eu (⊥ c)", "relative_intensity": 10, "raman_active": false, "kinetic_energy": "Mg 86%"}, {"frequency_cm-1": 370, "symmetry": "A2u (∥ c)", "relative_intensity": 4, "raman_active": false, "kinetic_energy": "Mg 82%, Zn 17%"}, {"frequency_cm-1": 419, "symmetry": "Eu (⊥ c)", "relative_intensity": 100, "raman_active": false, "kinetic_energy": "N 84%, Zn 16%", "motion": "stretches Zn–N"}, {"frequency_cm-1": 445, "symmetry": "A1g", "relative_intensity": null, "raman_active": true, "kinetic_energy": "N 98%", "motion": "stretches Zn–N"}, {"frequency_cm-1": 448, "symmetry": "Eg", "relative_intensity": null, "raman_active": true, "kinetic_energy": "N 88%", "motion": "stretches Zn–N"}]}, "structure": {"cell": {"a": 3.309, "c": 5.728}, "sites": [["Mg", "1a", 0, 0, 0], ["Zn", "2d", "1/3", "2/3", 0.3478], ["N", "2d", "1/3", "2/3", 0.7664]], "relaxed_in": "r²SCAN", "starting_structure": "a calculated one from the Alexandria database"}, "ground_state": {"method": "r²SCAN", "program": "dft", "energy_above_hull_meV_per_atom": 30, "magnetic_order": "none"}, "notes_on_the_results": {"notes": ["The Born charges, as means over directions and each element's atoms, are 2.39 for Mg, 1.82 for Zn and −3.02 for N.", "The remaining notes are on the crystal's structure and ground state.", "At its size, the gap in r²SCAN is typically 20 to 40% too narrow, by our tests, and can be under half the real one."]}, "run_times": {"this_property": ["r²SCAN DFPT Γ-point phonons, permittivity and Born charges with their ground state (5 atoms, 847 k-points, 4,000-point k-mesh for the field's response in a reduced basis): 4.0 min on 16 vCPUs (AMD EPYC)."]}}